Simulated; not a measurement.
{"material": "P6₂22 NbSi₂(0001) on I4₁/amd Sn(110)", "family": "joints between two conductors", "design": {"substrate": "Sn", "film": "NbSi2", "fit": 1}, "method": "One abrupt interface between two stoichiometric slabs in vacuum, at 0 K, with the film strained to the substrate. Indices are on the axes of each space group's standard setting. Each crystal was relaxed beforehand in r²SCAN+rVV10 in VASP. The learned potential PET-MAD ranked its faces and endings, and with D3 chose the arrangement, and but for magnetic metals and some other magnets set the film's thinning and inner displacements and each slab's far face, which DFT holds as they are. r²SCAN+rVV10 in our DFT code (PAW, 480 eV, dipole correction) relaxed up to 6 Å on each side of the interface, and the same atoms of each slab alone, for up to three pairs of endings. The values are those of the pair with the highest work of separation less the cost of its two cuts, which is the potential's less what the bare slabs gain in DFT.", "check_against_measurements": {"summary": "The works were compared with published values for 30 pairs. The 6 pairs of solid elements, whose values rest on estimated surface energies, were 0.27 J/m² off (root mean square), but the 24 of a metal on a carbide, nitride or boride, mostly measured as liquid drops and then raised by 28% (the median by which the solid metals' calculated surface energies exceed their liquids' measured surface tensions), were 1.3 J/m² too high on average, and their differences hardly beat predicting none (1.15 against 1.26 J/m²). The work functions of 41 faces, nearly all of elements, were 0.31 eV off, and 0.11 eV too low on average. Works between other compounds, and the distance, are unchecked. About a fifth of the library was added after this comparison: most of its magnets, ordered alloys and semimetals, every crystal of over 24 atoms, and those with Pr, Nd or a noble gas.", "properties": {"work of separation": {"bar": "missed, with an error in a change of 1.18 J/m², against a bar of 0.45 and 1.44 for predicting no change", "least_change_taken_as_resolved": "1.45 J/m²"}, "contact potential": {"bar": "missed, with an error in a change of 0.41 eV, against a bar of 0.30 and 0.82 for predicting no change", "least_change_taken_as_resolved": "0.45 eV"}}}, "warnings": ["Nothing tests how far the two crystals would react in time, or whether this interface could be grown. Other faces, endings or oxygen contents can give very different values."], "substrate": {"formula": "Sn", "space_group": "I4_1/amd", "lattice_lengths_A": [5.836, 5.836, 3.185], "face": "(110)", "cells_in_the_ending": 1, "outer_planes_before_relaxing": "Sn, Sn at 2.1 Å", "bare_work_function_eV": 4.54}, "film": {"formula": "NbSi2", "space_group": "P6_222", "lattice_lengths_A": [4.785, 4.785, 6.576], "face": "(0001)", "cells_in_the_ending": 1, "outer_planes_before_relaxing": "NbSi₂, NbSi₂ at 2.2 Å", "on_the_relaxed_bare_face": "each element's outermost atom lies at a depth of 0.0 Å for Si and 0.1 Å for Nb", "note": "The lattice lengths are the unstrained crystal's, and the bare levels the strained film's.", "bare_work_function_eV": 4.08}, "fit": "4 cells of NbSi₂(0001) on 6 of Sn(110), with [1-100] along [1-10], in 78.9 Å² and 108 atoms; the film is strained by −0.1% and −0.4% in the plane and +0.3% along its normal", "values": {"work_of_separation_J_per_m2": 2.02, "shortest_distance_across_A": 2.68, "contact_potential_eV": -0.46}, "standard_errors": {}, "definitions": {"work_of_separation_J_per_m2": "The energy to part the interface into two relaxed slabs, with the film still strained.", "shortest_distance_across_A": "The shortest distance between an atom of the substrate and one of the film.", "contact_potential_eV": "The film's work function less the substrate's, on the bare faces that join."}, "search": ["the learned potential PET-MAD, with D3's dispersion, relaxed 32 placings, and has a work of separation of 2.18 J/m² for this one", "Sn ends, before relaxing and in one cell of its face, in Sn, Sn at 2.1 Å", "NbSi₂ ends, before relaxing and in one cell of its face, in NbSi₂, NbSi₂ at 2.2 Å", "NbSi₂ is chiral, and the search may have laid it in either hand"], "other_endings": [], "bonding": "shortest distance across 2.68 Å (Si–Sn, the film's atom first); contacts within 1.17 times their covalent radii and 0.7 Å of both atoms' shortest: Si–Sn 6.3 per nm² at 2.68–2.92 Å, Nb–Sn 8.9 per nm² at 2.76–3.35 Å", "structure": {"cell_A": [[0.0, 8.254, 0.0], [-9.556, 0.0, 0.0], [0.0, 0.0, 38.4]], "symbols": "Sn Sn Sn Sn Sn Sn Sn Sn Sn Sn Sn Sn Sn Sn Sn Sn Sn Sn Sn Sn Sn Sn Sn Sn Sn Sn Sn Sn Sn Sn Sn Sn Sn Sn Sn Sn Nb Si Si Nb Si Si Nb Si Si Nb Si Si Nb Si Si Nb Si Si Nb Si Si Nb Si Si Nb Si Si Nb Si Si Nb Si Si Nb Si Si Nb Si Si Nb Si Si Nb Si Si Nb Si Si Nb Si Si Nb Si Si Nb Si Si Nb Si Si Nb Si Si Nb Si Si Nb Si Si Nb Si Si", "substrate_atoms": 36, "positions_from_the_learned_potential_A": [[-6.37, 4.13, 7.38], [-7.16, 6.2, 9.37], [-7.95, 4.13, 11.5], [-5.37, 6.25, 13.58], [-6.34, 4.17, 15.71], [-6.93, 6.34, 17.63], [-4.77, 0.01, 7.38], [-5.56, 2.07, 9.37], [-6.36, 0.0, 11.5], [-3.83, 2.1, 13.58], [-4.82, 0.09, 15.77], [-5.5, 2.2, 17.87], [-3.18, 4.13, 7.38], [-3.97, 6.2, 9.37], [-4.77, 4.13, 11.5], [-2.21, 6.23, 13.55], [-3.22, 4.28, 15.65], [-3.63, 6.35, 17.84], [-1.59, 0.01, 7.38], [-2.38, 2.07, 9.37], [-3.18, 0.0, 11.5], [-0.61, 2.12, 13.53], [-1.67, 0.16, 15.57], [-2.21, 2.26, 17.56], [-9.55, 4.13, 7.38], [-0.79, 6.2, 9.37], [-1.58, 4.13, 11.5], [-8.51, 6.28, 13.52], [-0.03, 4.27, 15.52], [-0.41, 6.44, 17.38], [-7.96, 0.01, 7.38], [-8.75, 2.07, 9.37], [-9.55, 0.0, 11.5], [-6.96, 2.15, 13.55], [-7.98, 0.1, 15.63], [-8.78, 2.24, 17.46], [-6.86, 0.16, 30.96], [-9.31, 7.06, 31.02], [-6.8, 5.65, 31.01], [-8.06, 6.35, 28.81], [-5.61, 7.76, 28.83], [-0.94, 4.94, 28.83], [-0.89, 6.35, 26.64], [-8.11, 7.76, 26.64], [-8.01, 4.94, 26.64], [-6.86, 0.16, 24.46], [-9.25, 7.1, 24.46], [-6.86, 5.6, 24.46], [-8.05, 6.35, 22.28], [-5.6, 7.74, 22.3], [-0.94, 4.95, 22.26], [-0.93, 6.36, 20.1], [-8.05, 7.79, 20.08], [-8.06, 4.91, 20.05], [-2.08, 0.16, 30.96], [-4.53, 7.06, 31.02], [-2.02, 5.65, 31.01], [-3.28, 6.35, 28.81], [-0.84, 7.76, 28.83], [-5.72, 4.94, 28.83], [-5.67, 6.35, 26.64], [-3.33, 7.76, 26.64], [-3.23, 4.94, 26.64], [-2.08, 0.16, 24.46], [-4.47, 7.1, 24.47], [-2.08, 5.6, 24.46], [-3.28, 6.35, 22.29], [-0.83, 7.75, 22.26], [-5.73, 4.96, 22.3], [-5.65, 6.35, 20.13], [-3.27, 7.83, 20.1], [-3.29, 4.88, 20.12], [-9.25, 4.29, 30.96], [-2.14, 2.93, 31.02], [-9.19, 1.52, 31.01], [-0.89, 2.22, 28.81], [-8.0, 3.63, 28.83], [-3.33, 0.81, 28.83], [-3.28, 2.22, 26.64], [-0.94, 3.63, 26.64], [-0.84, 0.81, 26.64], [-9.25, 4.29, 24.45], [-2.08, 2.97, 24.46], [-9.25, 1.47, 24.46], [-0.89, 2.23, 22.28], [-8.0, 3.63, 22.27], [-3.34, 0.84, 22.29], [-3.31, 2.23, 20.12], [-0.88, 3.66, 20.05], [-0.89, 0.79, 20.06], [-4.47, 4.29, 30.96], [-6.92, 2.93, 31.02], [-4.41, 1.52, 31.01], [-5.67, 2.22, 28.81], [-3.22, 3.63, 28.83], [-8.11, 0.81, 28.83], [-8.06, 2.22, 26.64], [-5.72, 3.63, 26.64], [-5.62, 0.81, 26.64], [-4.47, 4.29, 24.46], [-6.87, 2.98, 24.46], [-4.47, 1.47, 24.47], [-5.67, 2.22, 22.3], [-3.22, 3.62, 22.3], [-8.11, 0.82, 22.27], [-8.01, 2.22, 20.11], [-5.66, 3.7, 20.13], [-5.67, 0.74, 20.13]], "relaxed_positions_A": [[-6.37, 4.13, 7.38], [-7.16, 6.2, 9.37], [-7.95, 4.13, 11.5], [-5.41, 6.26, 13.57], [-6.26, 4.16, 15.69], [-7.01, 6.24, 17.68], [-4.77, 0.01, 7.38], [-5.56, 2.07, 9.37], [-6.36, 0.0, 11.5], [-3.88, 2.07, 13.58], [-4.78, 0.09, 15.77], [-5.53, 2.19, 17.89], [-3.18, 4.13, 7.38], [-3.97, 6.2, 9.37], [-4.77, 4.13, 11.5], [-2.26, 6.22, 13.53], [-3.16, 4.27, 15.67], [-3.71, 6.34, 17.85], [-1.59, 0.01, 7.38], [-2.38, 2.07, 9.37], [-3.18, 0.0, 11.5], [-0.67, 2.11, 13.51], [-1.56, 0.14, 15.55], [-2.23, 2.2, 17.6], [-9.55, 4.13, 7.38], [-0.79, 6.2, 9.37], [-1.58, 4.13, 11.5], [-8.57, 6.27, 13.52], [0.02, 4.21, 15.48], [-0.5, 6.34, 17.4], [-7.96, 0.01, 7.38], [-8.75, 2.07, 9.37], [-9.55, 0.0, 11.5], [-7.02, 2.13, 13.55], [-7.95, 0.04, 15.65], [-8.79, 2.21, 17.5], [-6.87, 0.15, 30.99], [-9.32, 7.05, 31.05], [-6.81, 5.64, 31.05], [-8.07, 6.34, 28.85], [-5.62, 7.75, 28.87], [-0.95, 4.93, 28.87], [-0.9, 6.34, 26.68], [-8.12, 7.75, 26.68], [-8.02, 4.93, 26.68], [-6.88, 0.15, 24.49], [-9.27, 7.09, 24.48], [-6.88, 5.59, 24.49], [-8.08, 6.33, 22.29], [-5.62, 7.72, 22.31], [-0.96, 4.93, 22.26], [-0.96, 6.35, 20.12], [-8.04, 7.76, 20.07], [-8.1, 4.9, 20.03], [-2.09, 0.15, 30.99], [-4.54, 7.05, 31.05], [-2.03, 5.64, 31.05], [-3.29, 6.34, 28.85], [-0.85, 7.75, 28.87], [-5.73, 4.93, 28.87], [-5.68, 6.34, 26.68], [-3.34, 7.75, 26.68], [-3.24, 4.93, 26.68], [-2.09, 0.15, 24.48], [-4.48, 7.09, 24.49], [-2.09, 5.58, 24.48], [-3.29, 6.34, 22.3], [-0.84, 7.75, 22.26], [-5.75, 4.94, 22.31], [-5.68, 6.33, 20.17], [-3.3, 7.81, 20.09], [-3.33, 4.88, 20.11], [-9.26, 4.28, 30.99], [-2.15, 2.92, 31.05], [-9.2, 1.51, 31.05], [-0.9, 2.21, 28.85], [-8.01, 3.62, 28.87], [-3.34, 0.8, 28.87], [-3.29, 2.21, 26.68], [-0.95, 3.62, 26.68], [-0.85, 0.8, 26.68], [-9.26, 4.27, 24.48], [-2.09, 2.96, 24.48], [-9.26, 1.46, 24.47], [-0.89, 2.21, 22.26], [-8.01, 3.61, 22.27], [-3.35, 0.82, 22.3], [-3.32, 2.22, 20.16], [-0.88, 3.64, 19.99], [-0.92, 0.78, 20.01], [-4.48, 4.28, 30.99], [-6.93, 2.92, 31.05], [-4.42, 1.51, 31.05], [-5.68, 2.21, 28.85], [-3.24, 3.62, 28.87], [-8.12, 0.8, 28.87], [-8.07, 2.21, 26.68], [-5.73, 3.62, 26.68], [-5.63, 0.8, 26.68], [-4.48, 4.27, 24.49], [-6.88, 2.96, 24.49], [-4.48, 1.46, 24.49], [-5.68, 2.21, 22.31], [-3.22, 3.61, 22.3], [-8.13, 0.8, 22.27], [-8.0, 2.2, 20.14], [-5.66, 3.67, 20.13], [-5.68, 0.74, 20.13]], "largest_force_eV_per_A": 0.032}, "run_times": ["structure search with the learned potential PET-MAD and D3 (108 atoms): 92 s on 16 vCPUs (Intel Xeon).", "r²SCAN+rVV10 relaxation of a slab in our DFT code, 3 runs (36 to 108 atoms): 40 to 94 s each on 16 vCPUs (AMD EPYC).", "r²SCAN+rVV10 single point of a slab in our DFT code, 3 runs (36 to 108 atoms): 48 to 151 s each on 16 vCPUs (AMD EPYC, Intel Xeon)."]}